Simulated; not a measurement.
{"formula": "AgPO3", "space_group": "Pnma", "property": "effective masses", "method": {"name": "r²SCAN without spin–orbit coupling or phonons, as the bare bands' conductivity masses, averaged over each edge's carriers at 300 K", "program": "The DFT code and BoltzTraP2 26.3.1", "known_error": "In our tests against HSE06 with spin–orbit coupling, r²SCAN's mean masses were 8% off for the electrons of 12 semiconductors and 13% off for the holes of nine, which were mostly too light."}, "notes": ["A carrier's mass is the harmonic mean over directions.", "The distance to the next band is the least at one k-point, among the states within 0.1 eV of the edge.", "The remaining notes are on the crystal's structure and ground state.", "r²SCAN puts Cu's and Ag's filled d levels too high, so such a compound's gap is typically 0.8 to 1.5 eV too narrow, and can close."], "caution": "The crystal's structure or ground state is in some doubt; see the notes after the results.", "values": {"electron_mass_mₑ": 0.59, "electron_masses_by_direction_mₑ": {"along b": 0.39, "along a": 0.77, "along c": 0.83}, "electron_density_of_states_mass_mₑ": 0.62, "effective_density_of_conduction_states_at_300_K_per_cm3": 1.2e+19, "conduction_bottom_at": "Γ", "distance_to_the_next_conduction_band_eV": 1.29, "hole_mass_mₑ": 1.7, "hole_masses_by_direction_mₑ": {"along b": 0.9, "along c": 2.4, "along a": 4.0}, "hole_density_of_states_mass_mₑ": 2.0, "effective_density_of_valence_states_at_300_K_per_cm3": 6.9e+19, "valence_top_at": "Γ", "distance_to_the_next_valence_band_eV": 0.37}, "structure": {"cell": {"a": 4.459, "b": 11.452, "c": 5.431}, "sites": [["Ag", "4a", 0, 0, 0], ["P", "4c", 0.2673, 0.25, 0.0752], ["O", "4c", 0.421, 0.25, 0.3442], ["O", "8d", 0.3346, 0.1368, 0.9508]], "relaxed_in": "r²SCAN", "starting_structure": "a calculated one from the Alexandria database"}, "ground_state": {"method": "r²SCAN", "program": "dft", "energy_above_hull_meV_per_atom": 60, "magnetic_order": "none"}, "notes_on_the_results": {"notes": ["The remaining notes are on the crystal's structure and ground state.", "The crystal's relaxation moved far from the starting structure.", "The crystal lies 60 meV per atom above another structure of this formula, a measured one (COD 2229539) in space group P2_1/c."]}, "run_times": {"this_property": ["r²SCAN single point with band energies, 6 runs (20 atoms, 40 k-points): from 6 s (bands at 46 k-points) to 21 s (bands at 227 k-points) on 16 vCPUs (AMD EPYC), summing to 86 s.", "BoltzTraP2, band interpolation and Boltzmann transport (20 atoms, 3 bands, 642 irreducible k-points): 15 s on 4 vCPUs (AMD EPYC).", "Together these used 24 vCPU-minutes."]}}